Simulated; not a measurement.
{"formula": "SrYCoO4", "space_group": "Aem2", "property": "band gap", "method": {"name": "HSE06, without phonons or spin–orbit coupling, but for the values that name the coupling", "program": "dft", "known_error": "In our tests on eight compounds of Cr, Fe, Co or Ni without moments, HSE06's gap was always wider than the measured one, by 0.5 to 2.3 eV, about as much as it lay above plain r²SCAN's."}, "notes": ["If this gap lies between the filled and the empty d levels of Co, HSE06 may overstate it, since in pyrite it sets such levels over 1 eV farther apart than GW does (Zhang and Jiang, 2021, Front. Chem. 9, 747972)."], "caution": "The crystal's structure or ground state is in some doubt; see the notes after the results.", "values": {"band_gap_eV": 3.02, "gap_type": "direct", "valence_top_at": "Γ", "conduction_bottom_at": "Γ", "least_direct_gap_eV": 3.02, "band_gap_with_spin_orbit_eV": 3.0}, "structure": {"cell": {"a": 5.315, "b": 5.274, "c": 11.897}, "sites": [["Sr", "4c", 0.2473, 0.25, 0], ["Y", "4c", 0.2665, 0.25, 0.2801], ["Co", "4c", 0.2489, 0.25, 0.6403], ["O", "4a", 0, 0, 0.1642], ["O", "4b", 0.5, 0, 0.1464], ["O", "4c", 0.2358, 0.25, 0.4698], ["O", "4c", 0.2841, 0.25, 0.8019]], "relaxed_in": "r²SCAN+U (U = 2.3 eV on Co)", "starting_structure": "a calculated one from the Materials Project"}, "ground_state": {"method": "r²SCAN+U", "program": "dft", "energy_above_hull_meV_per_atom": 52, "band_gap_eV": 1.74, "magnetic_order": "none"}, "notes_on_the_results": {"notes": ["The gap with spin–orbit coupling is HSE06's, less the 0.02 eV that the coupling takes from the gap in r²SCAN on this structure.", "The remaining notes are on the crystal's structure and ground state.", "The crystal's relaxation began in space group Cm with 14 atoms in the primitive cell, and ended within 0.03 Å of the higher symmetry of space group Aem2.", "In its magnetic order, a distortion shifts atoms by up to 0.07 Å, which is averaged out in the structure that is given."]}, "run_times": {"this_property": ["HSE06 single point with band energies (14 atoms, 75 k-points, bands at 9 k-points): 67 s on 16 vCPUs (Intel Xeon).", "r²SCAN single point, 2 runs (14 atoms): 18 s (60 k-points) and 45 s (240 k-points) on 4 vCPUs (Intel Xeon).", "r²SCAN single point with band energies (14 atoms, 144 k-points, bands at 234 k-points): 33 s on 16 vCPUs (Intel Xeon).", "r²SCAN single point with band energies (14 atoms, 144 k-points, bands at 20 k-points): 40 s on 4 vCPUs (Intel Xeon).", "r²SCAN+SOC single point with band energies (14 atoms, 90 k-points, with a search for the band edges over many further k-points): 89 s on 16 vCPUs (Intel Xeon).", "Together these used 57 vCPU-minutes.", "Of these, the runs added for a hybrid functional (methods run: HSE06) used 18 vCPU-minutes.", "Of these, the runs added for a study of the band edges with spin–orbit coupling (methods run: r²SCAN, r²SCAN+SOC) used 39 vCPU-minutes.", "A calculation may also rest on runs that weren't added for it."]}}